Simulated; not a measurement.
{"subject": "Segregation of Mg to the coincidence interface of Rh(111) with β-Si3N4(0001)", "series": ["Guests at the coincidence interface of Rh(111) with β-Si3N4(0001), in which the guest changes", "Mg at the interfaces of Rh (fcc), in which the other material or the faces that meet changes"], "method": "Plane-wave PAW r²SCAN, at a cutoff of 510 eV, with no spin–orbit coupling, zero-point energy or entropy. The periodic cell has 293 sites and one guest for every 1.56 nm² of the interface, 13.4 Å from its images. Its size is fixed, and its second interface, whose atoms are held, is 10.7 Å away across the Rh. The learned potential PET-MAD proposed forms at the interface from 33 starts. r²SCAN relaxed 7 of those forms, mostly the likeliest to be lowest. The perfect crystal, in a cell of 108 sites, was searched likewise. The starts had the guest both on sites and in holes, and an atom that it replaces goes to the perfect crystal. A guest beside a vacancy wasn't tried, and a large one may lie lower there. Nor was it tried on the sites of the Si3N4 or inside that, where it may lie lower. Relaxations ran to 0.015 eV/Å, looser than the program's default, on 2 k-points with a Gaussian smearing of 0.25 eV. Each energy is a single point on 19 k-points, at a smearing of 0.15 eV, with a search for lower electronic states, extrapolated to no smearing. In those the program solves a few k-points and interpolates to the rest, which isn't its default, and the search's trials take a coarser mesh. The other cells' meshes are about as dense. The other methods are such single points on r²SCAN's lowest structures, scaled to their own volume of Rh: PBEsol (480 eV, lengths × 0.9943) and RPBE (480 eV, lengths × 1.0142). Neighbours are an element's atoms up to 1.25 times as far as its nearest. A segregation energy is a form's energy less that of the guest's lowest form in the perfect crystal, so a negative one means that the interface binds it. Whether the guest would dissolve or precipitate isn't tested.", "known_errors": "In our tests on 6 cases at interfaces, twice the area moved the lowest segregation energy by 0.04 eV on average (8% of the mean size, and at most 0.11 eV), and the change in the work of separation by 0.07 eV on average (8% of the mean size, and at most 0.18 eV). Harder searches on other potentials found a form over 0.05 eV lower, in the bulk or at the interface, in none of 20 random cases, and on the faces in 4 of 20. None of those tests had a compound wire or SiO2. ", "lab_check": "Too few measurements could be compared to pass or fail our segregation energies at interfaces. Against the only one, a loosely measured enthalpy at Al's interface with Al₂O₃, r²SCAN bound the guest too weakly, by 57% of the measured size.", "clean_interface": {"method": "r²SCAN", "surface_cells_of_wire_and_partner": [25, 3], "angle_between_their_shortest_lattice_vectors_deg": 30.0, "wire_strain_percent": 0, "partner_principal_strains_percent": [2.0, 2.0], "wire_thickness_A": 10.7, "partner_thickness_A": 12.0, "wire_atoms_in_a_full_layer": 25, "wire_atoms_added_at_the_interface": 0, "wires_outer_layers": [{"atoms": 25, "spacing_from_the_partners_first_layer_A": 1.95}], "pairs_across_the_interface": {"Rh-N": {"shortest_A": 2.08, "within_2.56_A": {"pairs_per_nm2": 11.5, "mean_A": 2.2}}, "Rh-Si": {"shortest_A": 2.26, "within_3.04_A": {"pairs_per_nm2": 19.2, "mean_A": 2.67}}}, "work_of_separation_J_m2": 2.5, "work_of_parting_one_layer_within_the_wire_J_m2": 3.88, "found_by": "learned potentials' searches over translations and the number of the wire's atoms, with the lowest forms relaxed in r²SCAN. The orientation and termination were chosen, and the interface was kept sharp."}, "doubts": ["Some of these results are doubtful; see the notes after them."], "in_the_perfect_crystal": [{"form": "in place of Rh", "r²SCAN": {"site_without_the_guest": {"neighbours": "12 Rh at a mean 2.69 Å", "Voronoi_volume_A3": 13.7}, "guest_to_neighbours_A": {"Rh": [2.7, 2.7, 2.7, 2.7, 2.7, 2.7, 2.7, 2.7, 2.7, 2.7, 2.7, 2.7]}, "guest_Voronoi_volume_A3": 14.0, "largest_move_of_the_host_A": 0.02, "guest_Bader_charge_e": 1.62, "guest_Hirshfeld_moment_muB": 0.0}, "PBEsol": {"guest_Hirshfeld_moment_muB": 0.0}, "RPBE": {"guest_Hirshfeld_moment_muB": 0.0}}], "at_the_interface": [{"form": "interstitial, 1.5 Å from the plane, towards the Si3N4", "such_places_per_nm2": 1.92, "r²SCAN": {"nearest_site_of_the_clean_cell_A": 2.46, "guest_to_neighbours_A": {"N": [2.17, 2.21, 2.44, 2.46, 2.6, 2.69], "Si": [2.76, 2.84, 2.86, 2.86, 2.86, 3.02], "Rh": [2.77, 3.0, 3.32]}, "guest_Voronoi_volume_A3": 14.0, "largest_move_of_the_host_A": 0.43, "guest_Bader_charge_e": 1.72, "guest_Hirshfeld_moment_muB": 0.0, "segregation_energy_eV": -0.92}}, {"form": "in place of Rh, 0.2 Å from the plane", "such_places_per_nm2": 0.64, "r²SCAN": {"site_without_the_guest": {"neighbours": "9 Rh at a mean 2.64 Å and 4 N at a mean 3.22 Å", "Voronoi_volume_A3": 15.1}, "guest_off_that_site_A": 0.89, "guest_to_neighbours_A": {"N": [2.28, 2.71, 2.72, 2.72], "Rh": [2.64, 2.64, 2.64, 2.85, 2.85, 2.85], "Si": [3.05, 3.05, 3.05]}, "guest_Voronoi_volume_A3": 15.3, "largest_move_of_the_host_A": 0.1, "guest_Bader_charge_e": 1.65, "guest_Hirshfeld_moment_muB": 0.0, "segregation_energy_eV": -0.88}}, {"form": "in place of Rh, 1.0 Å from the plane (the roomiest site)", "such_places_per_nm2": 1.92, "r²SCAN": {"site_without_the_guest": {"neighbours": "9 Rh at a mean 2.67 Å, 2 Si at a mean 3.23 Å and 5 N at a mean 3.43 Å", "Voronoi_volume_A3": 15.2}, "guest_off_that_site_A": 0.55, "guest_to_neighbours_A": {"N": [2.5, 2.68, 3.07], "Rh": [2.68, 2.69, 2.73, 2.74, 2.85, 2.85, 3.03, 3.1, 3.17], "Si": [2.86, 3.09, 3.44]}, "guest_Voronoi_volume_A3": 15.5, "largest_move_of_the_host_A": 0.18, "guest_Bader_charge_e": 1.65, "guest_Hirshfeld_moment_muB": 0.0, "segregation_energy_eV": -0.87}}, {"form": "in place of Rh, 0.9 Å from the plane", "such_places_per_nm2": 1.92, "r²SCAN": {"site_without_the_guest": {"neighbours": "1 N at a mean 2.08 Å and 9 Rh at a mean 2.71 Å", "Voronoi_volume_A3": 14.3}, "guest_to_neighbours_A": {"N": [2.05], "Rh": [2.67, 2.67, 2.7, 2.7, 2.77, 2.92, 2.96, 2.98, 3.0]}, "guest_Voronoi_volume_A3": 15.4, "largest_move_of_the_host_A": 0.13, "guest_Bader_charge_e": 1.64, "guest_Hirshfeld_moment_muB": 0.0, "segregation_energy_eV": -0.69}}, {"form": "in place of Rh, 0.9 Å from the plane", "such_places_per_nm2": 1.92, "r²SCAN": {"site_without_the_guest": {"neighbours": "1 N at a mean 2.47 Å, 1 Si at a mean 2.49 Å and 9 Rh at a mean 2.71 Å", "Voronoi_volume_A3": 15.0}, "guest_to_neighbours_A": {"N": [2.3], "Rh": [2.62, 2.64, 2.65, 2.67, 2.77, 2.87, 2.89, 2.92, 2.96], "Si": [2.64]}, "guest_Voronoi_volume_A3": 15.6, "largest_move_of_the_host_A": 0.18, "guest_Bader_charge_e": 1.63, "guest_Hirshfeld_moment_muB": 0.0, "segregation_energy_eV": -0.59}}, {"form": "in place of Rh, 0.8 Å from the plane", "such_places_per_nm2": 1.92, "r²SCAN": {"site_without_the_guest": {"neighbours": "1 N at a mean 2.11 Å and 9 Rh at a mean 2.72 Å", "Voronoi_volume_A3": 14.3}, "guest_to_neighbours_A": {"N": [2.09], "Rh": [2.63, 2.66, 2.7, 2.71, 2.72, 2.84, 2.88, 2.91, 2.94]}, "guest_Voronoi_volume_A3": 15.0, "largest_move_of_the_host_A": 0.07, "guest_Bader_charge_e": 1.64, "guest_Hirshfeld_moment_muB": 0.0, "segregation_energy_eV": -0.58}}, {"form": "in place of Rh, 1.0 Å from the plane (the tightest site)", "such_places_per_nm2": 1.92, "r²SCAN": {"site_without_the_guest": {"neighbours": "1 N at a mean 2.08 Å, 1 Si at a mean 2.40 Å and 9 Rh at a mean 2.69 Å", "Voronoi_volume_A3": 12.8}, "guest_to_neighbours_A": {"N": [2.04], "Si": [2.51], "Rh": [2.57, 2.62, 2.65, 2.68, 2.7, 2.77, 2.78, 2.78, 2.87]}, "guest_Voronoi_volume_A3": 13.1, "largest_move_of_the_host_A": 0.09, "guest_Bader_charge_e": 1.63, "guest_Hirshfeld_moment_muB": 0.0, "segregation_energy_eV": 0.01}}], "lowest_form": {"segregation_energy_eV": {"r²SCAN": -0.92}, "agreement": "In r²SCAN the interface binds the guest."}, "cohesion": {"method": "The cell is parted between its two materials by 13 Å of vacuum, with a dipole correction, and relaxed. The change in the work of separation is the guest's energy on the faces less that in its lowest form at the interface (Rice and Wang's measure), so a positive one strengthens it and a negative one embrittles it. This is ideal brittle parting, with no plasticity, and it matters only as far as the guest gathers there. r²SCAN relaxed 3 of the potential's forms on the faces. The two materials stay joined at the cell's second interface.", "lab_check": "This sort missed its lab check, of the sign of a guest's effect on adhesion. With the guest in the lowest form that counted on either face, r²SCAN (in some cases r²SCAN+rVV10) had the right sign in 12 of 13 cases where it lowers a measured adhesion, and in 6 of 11 where it raises one (3 of 11 before we found values on oxides' faces unsound, and stopped counting them). With the guest kept on the wire's face those were 9 of 13 and 9 of 11. Most of the measurements are loose, and a bare face can be far more reactive than a real one.", "doubts": ["Some of these results are doubtful; see the notes after them."], "with_the_guest_on_the_face_of_the_wire": {"form": "in place of Rh, 0.4 Å beyond the outermost plane of the face of Rh", "r²SCAN": {"site_without_the_guest": {"neighbours": "9 Rh at a mean 2.68 Å"}, "guest_off_that_site_A": 0.36, "guest_to_neighbours_A": {"Rh": [2.76, 2.76, 2.76, 2.76, 2.76, 2.77, 2.92, 2.92, 2.92]}, "largest_move_of_the_host_A": 0.05, "guest_Bader_charge_e": 1.55, "guest_Hirshfeld_moment_muB": 0.0, "change_in_work_function_eV": -0.09, "segregation_energy_eV": -0.73}, "PBEsol": {"guest_Hirshfeld_moment_muB": 0.0}, "RPBE": {"guest_Hirshfeld_moment_muB": 0.0}, "change_in_work_of_separation_eV_per_guest": {"r²SCAN": 0.19}, "at_this_coverage": {"r²SCAN": {"J_m2": 0.02, "percent_of_the_clean_work": 0.8}}, "agreement": "In r²SCAN it raises the work of this parting, which isn't the easiest."}, "with_the_guest_on_the_face_of_the_other_material": {"form": "added, in the outermost plane of the face of Si3N4", "r²SCAN": {"guest_to_neighbours_A": {"N": [2.1, 2.11, 2.15], "Si": [2.71, 2.72, 2.92, 3.07, 3.1, 3.13]}, "largest_move_of_the_host_A": 0.41, "guest_Bader_charge_e": 1.71, "guest_Hirshfeld_moment_muB": 0.08, "change_in_work_function_eV": -0.23, "segregation_energy_eV": -0.96}, "PBEsol": {"guest_Hirshfeld_moment_muB": 0.09}, "RPBE": {"guest_Hirshfeld_moment_muB": 0.08}, "change_in_work_of_separation_eV_per_guest": {"r²SCAN": -0.04}, "at_this_coverage": {"r²SCAN": {"J_m2": 0.0, "percent_of_the_clean_work": -0.2}}, "agreement": "In r²SCAN the value is within 0.05 eV of zero."}, "notes_on_the_results": {"doubts": ["In r²SCAN, on the faces, the cell without the guest is magnetic, which may be an artefact.", "So its faces are metastable, and the value of a guest that disturbs them is unsure by up to about 0.7 eV.", "The bare Si3N4 is rough and soft. "]}}, "structure": {"about": "The lowest form at the interface, relaxed in r²SCAN, in Å, from the guest outwards. The interface is normal to z.", "cell": [[13.437, 0.0, 0.0], [-6.718, 11.637, 0.0], [0.0, 0.0, 22.73]], "atoms": "Mg 0.00 0.00 0.00; N 1.82 1.09 -0.44; N -1.90 1.04 -0.43; N -1.83 -1.37 0.85; N 0.29 -2.38 -0.55; N -0.12 2.43 0.92; N 2.26 -1.16 0.90; Si -1.44 -2.28 -0.61; Rh -0.38 -0.93 -2.58; Si -2.71 0.18 0.80; Si -1.13 2.57 -0.53; Si 2.78 -0.35 -0.58; Si 1.62 2.21 0.84; Rh 1.09 1.40 -2.42; Si 1.29 -2.60 0.84; N -2.18 0.96 2.29; Rh -1.70 1.33 -2.52; N 2.06 1.32 2.29; N 0.29 -2.54 2.28; Si -1.15 2.39 2.32; Si -1.46 -2.35 2.29; Si 2.80 -0.28 2.31; Rh 2.31 -0.91 -2.72; Rh -3.05 -0.91 -2.57; Rh 0.97 -3.20 -2.42; Rh -0.19 3.73 -2.36; N -0.16 2.36 3.74; N -1.94 -1.49 3.72; N -2.07 -3.93 -0.52; N -4.43 -0.08 0.69; N 2.30 3.79 0.68; N 2.29 -1.12 3.75; N -2.32 3.88 -0.50; N 4.54 -0.19 -0.53; Si -2.67 0.11 3.71; Si 1.59 2.18 3.72; Rh -1.81 -3.33 -2.63; N 2.29 -4.00 0.78; Si 1.27 -2.55 3.72; Rh 3.73 1.57 -2.58; Rh 0.97 -0.08 -4.78; N -2.19 3.80 2.27; Rh -1.69 -0.12 -4.74; N -2.19 -3.95 2.24; N 4.55 -0.10 2.25; Rh 2.36 3.74 -2.62; Rh -0.33 2.24 -4.63; N 0.20 5.17 -0.62; N -4.48 -2.66 -0.51; Rh -4.32 1.47 -2.60; N 4.66 2.38 0.85; N -4.48 2.73 0.84; Rh -0.37 -2.46 -4.76; Si 5.13 1.51 -0.59; Si 1.25 5.18 0.77; Rh -2.86 3.76 -2.60; Rh 3.66 -3.17 -2.43; Si -5.09 -1.72 0.75; N 4.54 -2.96 -0.57; N -0.15 -5.38 0.87; Si -4.08 3.60 -0.59; Si -1.06 -5.39 -0.60; Si 4.03 -3.80 0.83; N -2.16 0.94 5.15; Rh 4.99 -0.73 -2.62; N 0.28 5.22 2.25; N 2.07 1.32 5.15; Si -5.52 1.31 0.76; Si -1.52 5.49 -0.59; Si 4.03 4.00 0.77; N -4.63 -2.54 2.25; N -4.42 -0.09 3.68; N 0.29 -2.53 5.16; Si -3.85 -4.24 -0.56; Rh 2.33 2.24 -4.77; N 2.30 3.79 3.68; Si -3.95 3.60 2.27; Si -1.14 2.38 5.18; Si 1.56 -5.58 0.80; Rh 2.33 -2.45 -4.78; N 4.54 -2.94 2.27; Si -1.46 -2.36 5.18; Si 5.62 -1.64 -0.58; N 2.30 -3.97 3.70; Si 2.80 -0.28 5.19; Si 5.24 1.52 2.27; Si -1.15 -5.38 2.28; Rh -4.51 -3.12 -2.55; Si -1.47 5.40 2.29; Rh 3.65 -0.06 -4.82; Rh -3.01 2.23 -4.76; Si -3.94 -4.15 2.27; Rh -0.30 -5.53 -2.72; Rh -3.08 -2.43 -4.76; Si 5.59 -1.52 2.27; Rh -5.74 -0.83 -2.61; N -4.43 2.76 3.72; Rh 2.35 -5.51 -2.45; Rh -4.38 -0.08 -4.78; N 4.77 2.38 3.71; Si 1.26 5.21 3.69; Si -5.12 -1.69 3.69; N -0.16 -5.40 3.72; Rh 1.00 4.58 -4.74; Si 4.05 -3.78 3.71; Si -5.46 1.33 3.69; N -6.62 1.32 -0.52; Si 4.05 3.98 3.69; Rh 1.02 -4.71 -4.77; N -2.18 3.79 5.19; N 6.60 -1.57 0.84; Rh -1.66 4.58 -4.80; N -2.17 -3.97 5.18; Si 1.59 -5.58 3.70; N 4.55 -0.09 5.18; Rh -3.16 -5.65 -2.40; N -6.45 1.34 2.25; Rh -0.37 0.69 -6.94; Rh -1.71 -4.79 -4.82; N -0.15 2.37 6.59; N -4.75 5.19 -0.63; N -1.95 -1.51 6.62; Si -2.66 0.09 6.58; N 2.29 -1.13 6.63; Si 1.60 2.18 6.58; Si 1.27 -2.56 6.59; Rh 0.99 -1.63 -6.94; N 4.75 -5.37 0.89; Rh -5.66 3.82 -2.46; Rh 5.05 2.27 -4.71; Rh 4.99 -2.39 -4.73; Rh -1.70 -1.65 -6.93; N -4.66 5.20 2.26; N 0.29 5.24 5.14; Rh 2.31 0.70 -6.97; N -4.65 -2.55 5.13; Si -3.92 3.60 5.17; N 4.56 -2.93 5.15; Rh 6.32 -3.14 -2.52; Si 5.26 1.52 5.15; Rh -6.92 1.52 -2.56; Rh 3.69 4.55 -4.76; Si -1.13 -5.39 5.18; Rh 0.96 3.02 -6.90; Rh -3.04 0.68 -6.95; Rh 3.63 -4.72 -4.77; Si -1.46 5.41 5.18; Si -3.92 -4.15 5.15; N 6.56 -1.53 3.71; Rh -1.70 2.99 -6.92; Rh -5.68 2.29 -4.73; Si 5.59 -1.50 5.17; Rh 4.98 -5.44 -2.72; Rh -4.35 4.59 -4.73; N -4.41 -0.09 6.60; N 2.31 3.79 6.58; Rh 6.38 -0.05 -4.77; Rh -0.36 -3.96 -6.96; Rh 3.67 -1.65 -6.95; N 2.31 -3.97 6.61; N 4.78 -5.38 3.73; N -2.15 0.98 7.99; N -6.43 1.35 5.14; N 2.12 1.31 7.99; Rh -4.41 -1.64 -6.95; Rh 3.68 3.00 -6.92; Rh 2.33 -3.96 -7.03; N 0.23 -2.59 7.99; N -4.40 2.76 6.62; N 4.78 2.37 6.59; Si -1.12 2.40 8.05; Si 1.27 5.22 6.57; Si -5.12 -1.69 6.57; Rh -3.07 -3.95 -6.92; N -0.14 -5.41 6.62; Si -1.49 -2.38 8.09; Si 2.78 -0.29 8.11; Si 4.06 -3.76 6.59; Rh 5.05 0.70 -6.94; Si -5.44 1.34 6.57; N -4.65 5.20 5.14; Si 4.07 3.98 6.57; Rh -4.38 3.03 -6.93; Rh -0.34 5.35 -6.95; Si 1.61 -5.58 6.59; Rh -5.72 0.70 -6.96; Rh 2.34 5.36 -6.90; Rh -0.35 -0.86 -9.10; N -2.15 3.82 8.16; Rh 6.38 -4.73 -4.78; Rh -3.05 5.35 -6.94; Rh 0.96 1.45 -9.14; Rh 7.66 -2.41 -4.74; N 4.53 -0.09 8.16; N -2.15 -3.99 8.16; N 6.57 -1.50 6.61; Rh 5.02 -3.97 -6.94; Rh 2.33 -0.85 -9.12; Rh -1.74 1.47 -9.22; Rh -8.36 3.83 -2.38; N 0.26 5.21 7.99; Rh 6.35 -1.64 -6.93; N -4.61 -2.57 7.99; N 4.55 -2.85 7.99; Rh -3.04 -0.86 -9.11; N -0.08 2.34 9.37; Si -3.88 3.58 8.09; Rh -7.07 4.55 -4.78; Rh 7.62 -5.51 -2.39; Si 5.24 1.51 8.05; Rh 0.97 -3.15 -9.16; Si 1.60 2.16 9.39; N 4.78 -5.37 6.63; N 2.06 -1.09 9.51; Si -2.65 0.16 9.42; Si -1.10 -5.40 8.11; Rh -1.73 -3.17 -9.12; Rh -0.39 3.75 -9.08; N -2.04 -1.50 9.51; Si -1.45 5.44 8.11; Si -3.89 -4.17 8.05; Si 1.13 -2.57 9.46; Rh 3.71 1.47 -9.10; Si 5.59 -1.46 8.09; Rh 2.32 3.79 -9.04; N -8.88 4.89 -0.63; Rh -4.40 1.48 -9.12; N 2.32 3.79 9.29; Rh -3.05 3.77 -9.11; Rh -7.07 3.00 -6.93; N -6.45 1.33 7.99; N -4.40 -0.09 9.38; N -8.89 4.82 2.24; Rh 3.70 -3.21 -9.16; N 9.03 -5.07 0.86; N 2.32 -3.96 9.38; Rh 5.03 -0.86 -9.11; Rh -5.74 5.34 -6.94; N -4.56 5.18 7.99; Rh -0.38 -5.52 -9.12; Rh -4.39 -3.17 -9.22; N -4.35 2.67 9.51; N 4.77 2.45 9.37; Rh -5.75 -0.87 -9.11; Si 1.26 5.23 9.39; Si -5.07 -1.72 9.42; Si 4.11 -3.64 9.46; Rh 2.29 -5.54 -9.16; N 9.01 -4.99 3.71; Si -5.49 1.31 9.42; Si 4.09 3.99 9.39; Rh -3.08 -5.48 -9.08; N -0.05 -5.62 9.51; Rh 7.71 -3.96 -6.94; Si 1.70 -5.69 9.46; Rh 9.04 -4.76 -4.64; Rh 1.09 -0.09 11.19; N -8.87 4.82 5.13; Rh -1.63 -0.04 -11.29; Rh -5.75 3.80 -9.10; Rh 6.35 -3.21 -9.11; Rh -0.34 -2.37 11.31; Rh -0.39 2.26 11.36; Rh 2.34 2.23 -11.19; N 6.63 -1.42 9.51; Rh -7.07 1.45 -9.22; Rh 2.43 -2.32 -11.26; Rh 5.02 -5.53 -9.12; Rh 3.72 -0.06 -11.25; Rh -3.09 2.24 11.23; Rh -3.05 -2.39 11.23; N 4.94 -5.19 9.51; Rh -4.40 -0.09 -11.23; Rh 0.95 4.55 -11.19; Rh -8.43 5.32 -6.96; Rh 0.83 -4.69 -11.26; Rh -1.72 4.50 -11.25; N 9.03 -4.99 6.58; Rh -1.77 -4.70 -11.25; Rh 5.00 2.22 11.36; Rh 5.03 -2.46 11.31; Rh 3.65 4.60 -11.19; Rh 3.68 -4.89 -11.26; N -8.87 4.86 7.99; Rh 6.36 -0.11 11.23; Rh -5.83 2.29 -11.29; Rh -4.46 4.57 11.31; Rh -8.40 3.79 -9.15; Rh 7.68 -5.50 -9.15; Rh 6.29 -4.84 11.19; Rh 7.69 -2.51 -11.29; N 8.97 -5.04 9.37; Rh -7.14 4.67 11.19; Rh 9.06 -4.73 11.36"}, "notes_on_the_results": {"doubts": ["In PBEsol and RPBE, at the interface, there's no value. Another form or spin state lies over 0.05 eV below r²SCAN's lowest there, in those methods."]}, "run_times": ["relaxations with the learned potential PET-MAD, which propose the guest's sites, 3 runs (108 to 293 atoms): 161 to 538 s each on 16 vCPUs (AMD EPYC, Intel Xeon).", "r²SCAN relaxation, 3 runs (108 to 109 atoms): 135 to 545 s each on 8 vCPUs (AMD EPYC, Intel Xeon).", "r²SCAN single point, with a search for lower electronic states, in the DFT code, 3 runs (108 to 293 atoms): 35 to 326 s each on one H200.", "r²SCAN single point, with a search for lower electronic states, in the DFT code (108 atoms): 541 s on 16 vCPUs (AMD EPYC).", "PBEsol stresses of the perfect crystal, for its lattice, in the DFT code (1 atoms): 6 s on 16 vCPUs (AMD EPYC).", "PBEsol single point, with a search for lower electronic states, in the DFT code (108 atoms): 255 s on 16 vCPUs (Intel Xeon).", "PBEsol single point, with a search for lower electronic states, in the DFT code, 4 runs (108 to 294 atoms): 25 to 173 s each on one H100.", "RPBE stresses of the perfect crystal, for its lattice, in the DFT code (1 atoms): 5 s on 16 vCPUs (AMD EPYC).", "RPBE single point, with a search for lower electronic states, in the DFT code (108 atoms): 247 s on 16 vCPUs (AMD EPYC).", "RPBE single point, with a search for lower electronic states, in the DFT code, 3 runs (108 to 293 atoms): 24 to 97 s each on one H200.", "r²SCAN relaxation, 11 runs (292 to 294 atoms): 264 to 667 s each on 16 vCPUs (AMD EPYC, AMD EPYC 9755, Intel Xeon, Intel Xeon 6975P-C).", "r²SCAN single point, with a search for lower electronic states, in the DFT code, 7 runs (293 to 294 atoms): 1,807 to 4,586 s each on 32 vCPUs (AMD EPYC, Intel Xeon).", "PBEsol single point, with a search for lower electronic states, in the DFT code, 2 runs (293 atoms): 42 to 79 s each on one H200.", "RPBE single point, with a search for lower electronic states, in the DFT code, 3 runs (293 to 294 atoms): 53 to 187 s each on one H100.", "r²SCAN relaxation, 7 runs (292 to 294 atoms): 16 to 133 s each on one H100.", "r²SCAN single point, with a search for lower electronic states, in the DFT code, 3 runs (293 to 294 atoms): 395 to 434 s each on one H100."]}